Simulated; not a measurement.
{"formula": "LiCoO2", "space_group": "R-3m", "property": "the elastic constants, and the bulk, shear and Young's moduli", "method": {"name": "small strains, starting from the crystal as relaxed in PBE+D3", "program": "our DFT code", "run_in": "PBE+D3", "as_run": ["Our DFT code strained the relaxed crystal, in PBE+D3."], "by_quantity": ["bulk modulus: PBE+D3, Hill's mean"], "in_general": "The cell is strained slightly along each independent direction, its atoms are relaxed, and the elastic constants are read from the stresses, in the ground state's own method and magnetic order. The moduli are Hill's means for a dense polycrystal at 0 K. They say how a perfect crystal gives at first, and nothing of when it yields or breaks. Our DFT code, VASP or ABINIT gives the forces and stresses, and our own scripts fit the constants to them. Outside our DFT code they also relax the atoms, and they correct VASP's stress for its cutoff."}, "notes": ["Our DFT code strained the relaxed crystal, in PBE+D3."], "values": {"bulk_modulus_in_GPa": 158, "shear_modulus_in_GPa": 93, "Young's_modulus_in_GPa": 233}, "structure": {"cell": {"a": 2.827, "c": 13.791}, "sites": [["Li", "3a", 0, 0, 0], ["Co", "3b", 0, 0, 0.5], ["O", "6c", 0, 0, 0.2402]], "relaxed_in": "PBE+D3", "starting_structure": "a measured one from the Crystallography Open Database"}, "notes_on_the_results": {"notes": ["Elastic constants in GPa (atoms relaxed under strains of about 1%, x along a and y in the plane of a and b): C₁₁ = 363, C₁₂ = 107, C₁₃ = 73.3, C₃₃ = 229, C₄₄ = 64.4, C₁₄ = −2.0.", "A polycrystal, by Hill's mean: bulk modulus 158 GPa, shear modulus 93.1 GPa, Young's modulus 233 GPa, Poisson's ratio 0.25."]}, "run_times": {"this_calculation": ["Our DFT code, PBE+D3 relaxation in a fixed cell for the elastic constants, 4 runs (4 atoms, 500 k-points): from 3 s (3 steps) to 4 s (4 steps) on 4 vCPUs (AMD EPYC), summing to 15 s."]}}